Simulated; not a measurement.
{"formula": "Li4Pr3Ge4", "space_group": "Immm", "property": "optical response and colour of a metal", "method": {"name": "r²SCAN", "program": "our DFT code", "known_error": "In our tests on 21 metals, its reflectance near 633 nm missed the measured one by 4 percentage points in the median, but by 19 to 28 in copper, TiN and AuAl₂, and in an earlier test by 38 in VN."}, "notes": ["The spectrum is that of independent particles, without local fields or spin–orbit coupling. The free electrons' damping isn't calculated, but taken as 0.1 eV. The transitions between bands are smeared by 0.1 eV, and their lifetimes, which would smooth peaks and dips, are left out.", "A reflectance is a flat surface's at normal incidence, and the colour is that of its mirror reflection in daylight. They and ε are means over polarisations. The film is free-standing and has that mean ε, and the sunlight is AM1.5G. The sphere is far smaller than the wavelength, and a value for a range is a mean over photon energy.", "The 4f electrons of Pr are held in the core, so every transition from or to them is missing.", "The lowest plasmon is taken as the first energy at which ε₁ rises through zero with an ε₂ under 2, or under 5 if that zero is sharp. The strongest peak of energy loss can lie far higher. Over 8 eV ε₁ often grazes zero, so the plasmon can be many eV wide, and another zero could have counted. Its energy hasn't been tested against measurement.", "The remaining notes are on the crystal's structure and ground state.", "Pr is calculated as trivalent, with its 4f electrons held in the core, so their moment and levels are left out. Its PAW file is pslibrary's, regenerated with an added f projector that was set by agreement with VASP."], "structure": {"cell": {"a": 4.458, "b": 6.879, "c": 14.848}, "sites": [["Li", "8l", 0, 0.31, 0.3287], ["Pr", "2a", 0, 0, 0], ["Pr", "4j", 0.5, 0, 0.368], ["Ge", "4h", 0, 0.1829, 0.5], ["Ge", "4i", 0, 0, 0.213]], "relaxed_in": "r²SCAN", "starting_structure": "a measured one from the Crystallography Open Database"}, "values": {"unscreened_plasma_energy_of_free_electrons_eV": 2.69, "least_unscreened_plasma_energy_over_polarisations_eV": 2.2, "polarisation_of_plasmon_and_onset": "along a", "lowest_plasmon_eV": 13.93, "interband_onset_eV": null, "reflectance_percent": {"450 nm": 44, "550 nm": 43, "633 nm": 45, "650 nm": 46}, "permittivity_at_633_nm": {"ε1": 6.4, "ε2": 16}, "interband_ε2": {"0.5 eV": 24, "0.75 eV": 18, "1 eV": 15, "1.25 eV": 14, "1.5 eV": 15, "2 eV": 16, "3 eV": 14, "5 eV": 10}, "colour_CIELAB": {"L*": 72, "a*": 2, "b*": -1, "C*": 2}, "sunlight_absorbed_by_an_opaque_piece_percent": 54, "daylight_through_a_10_nm_film_percent": 30, "width_of_hyperbolic_range_eV": 0.0, "absorption_of_a_small_sphere_in_water_um2_per_um3": {"400 to 700 nm": 14, "700 to 1350 nm": 5.8}, "mean_interband_ε2_from_800_to_2500_nm": 16}, "ground_state": {"method": "r²SCAN", "program": "our DFT code", "energy_above_hull_meV_per_atom": 0, "magnetic_order_without_4f_moments": "none"}, "notes_on_the_results": {"notes": ["The free electrons' plasma energy is 2.69 eV (3.3 along a, 2.2 along b and 2.4 along c). The plasmon is given for light polarised along a, where the crystal conducts best. That polarisation's ε₁ first rises through zero at 1.02 eV, but with an ε₂ of 16 that is too damped to count as a plasmon. The lowest zero that is sharp, or has little loss, is the plasmon at 13.93 eV.", "Up to 8 eV, the mean ε₂ of the transitions between bands has a local peak of 17 at 1.8 eV. For light polarised along a, the ε₂ of the transitions between bands is already over 1 at 0.3 eV, the lowest energy that is looked at, so no onset is given. A clear window, in which it stays under 1 just above the plasmon, is looked for only where the plasmon lies under 5 eV.", "At 633 nm, depending on the polarisation, it reflects 44% along a, 42% along b and 50% along c, a contrast of 7 points by the unrounded values.", "The absorption of a small sphere of it in water has no strong, clear peak between 0.5 and 5 eV, but rises to 52 μm² per μm³ by 5 eV. The sphere's plasmon needs ε₁ near −3.5 and a small ε₂.", "From 2.93 eV to 4.46 eV, ε₁ is negative for one polarisation and positive for another, and that is the widest of several such stretches. But to count as hyperbolic it has to be larger in size than ε₂ in both, and no such range is 0.05 eV wide. Within that stretch it comes nearest at 3.61 eV, where ε is 3.0 + 11i along a, −3.5 + 13i along b and 1.3 + 9.6i along c."]}, "run_times": {"this_property": ["Our DFT code, r²SCAN single point with independent-particle optics (11 atoms, 320 k-points, 81 empty bands): 20 min on 4 vCPUs (AMD EPYC)."]}}